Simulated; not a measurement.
{"formula": "Ta2WCr", "space_group": "P4/mmm", "property": "relaxed structure and formation energy", "method": {"name": "r²SCAN", "program": "dft", "known_error": "On magnetic metals in our tests, it missed measured formation enthalpies by 0.08 eV per atom and volumes by 2% on average. Its competing phases and elements may have used any of our builds. Put on one zero, their energies agreed within 0.13 meV per atom in nine of ten, but about one magnetic run in fifty ended in another state."}, "notes": ["A learned potential took the relaxation's first steps, and DFT finished it. No distortion of lower symmetry was looked for, except any that an order of spins or orbitals brings, so the crystal may be unstable against one.", "The values with spin–orbit coupling rest on a further run, with no atom moved and the spins started along c. All the others leave it out.", "The hull is built from a list of measured and predicted phases of these elements, in the same method. Most of those were relaxed by a learned potential and then loosely by DFT, which in a few left the potential's cell as it was.", "In our tests the cohesive energies of 22 transition metals missed by 0.4 eV per atom on average, and a compound carries its elements' errors in proportion.", "The states at the Fermi level are averaged over about 0.1 eV.", "The formation energy is relative to bcc Ta, bcc W and antiferromagnetic bcc Cr.", "r²SCAN puts the magnetic metals Cr, Fe and Co too low in energy beside many of their compounds, so one that has been made can seem unstable, most of all where that element is among its competing phases. In our tests, the formation energies of CoSb, Co₂P, Zr₂Co, HfCo₂, FeGe, FeSi and Cr₃Si lay about 0.1 to 0.2 eV per atom above measured ones, but those of Pt's alloys with Cr or Fe (CrPt₃, FePt, FePt₃ and Fe₃Pt) lay about as far below.", "r²SCAN can give a metal moments that are too large, or that the real one lacks, and can choose the wrong order."], "structure": {"cell": {"a": 3.168, "c": 6.326}, "sites": [["Ta", "2g", 0, 0, 0.2582], ["W", "1c", 0.5, 0.5, 0], ["Cr", "1d", 0.5, 0.5, 0.5]], "relaxed_in": "r²SCAN", "before_relaxation": {"source": "a calculated one from the Alexandria database", "space_group": "P4/mmm", "cell": {"a": 3.176, "c": 6.353}, "sites": [["Ta", "2g", 0, 0, 0.2594], ["W", "1c", 0.5, 0.5, 0], ["Cr", "1d", 0.5, 0.5, 0.5]]}}, "values": {"formation_energy_eV_per_atom": 0.017, "energy_above_hull_meV_per_atom": 77, "cohesive_energy_eV_per_atom": 6.82, "band_gap_eV": 0.0, "states_at_fermi_level_per_eV_per_atom": 0.78, "unenhanced_sommerfeld_coefficient_mJ_per_K2_per_mol_of_atoms": 1.84, "density_g_per_cm3": 15.63, "volume_Å3_per_atom": 15.88, "magnetic_order": "antiferromagnetic", "kind_of_order_is_decided_in_this_method": true, "net_moment_μB_per_formula_unit": 0.0, "formation_energy_with_spin_orbit_eV_per_atom": 0.015, "band_gap_with_spin_orbit_eV": 0.0, "states_at_fermi_level_with_spin_orbit_per_eV_per_atom": 0.82, "dimensions_of_bonding": 3, "is_polar": false, "nearest_neighbours_Å": {"Ta–Cr": 2.71, "Ta–W": 2.77}, "neighbours": {"Ta": "4 Cr at 2.71 Å, 4 W at 2.77 Å and 6 Ta (1 at 3.06, 4 at 3.17 and 1 at 3.27 Å)", "W": "8 Ta at 2.77 Å, 2 Cr at 3.16 Å and 4 W at 3.17 Å", "Cr": "8 Ta at 2.71 Å, 2 W at 3.16 Å and 4 Cr at 3.17 Å"}, "lowest_mixture_of_other_formulas": [{"formula": "Ta2W", "space_group": "I4/mmm", "share_of_atoms": 0.75, "formation_energy_eV_per_atom": -0.079, "structure_is_from": "Alexandria"}, {"formula": "Cr", "share_of_atoms": 0.25}], "energy_above_that_mixture_meV_per_atom": 77}, "notes_on_the_results": {"notes": ["Another structure of this formula, one built by analogy with a form of Ta₂WMo, in space group Fm-3m, lies 13 meV per atom above the crystal."]}, "run_times": {"relaxation_and_ground_state": ["The learned potential PET-OMat, first guess at the structure, which DFT may not use (4 atoms): 7 s on 4 vCPUs (Intel Xeon).", "r²SCAN single point, 14 runs: from 5 s (4 atoms, 486 k-points, light settings) to 28 s (8 atoms, 256 k-points, spin-polarised, light settings) on 4 vCPUs (AMD EPYC), summing to 3.0 min.", "r²SCAN single point, 3 runs (spin-polarised): from 16 s (16 atoms, 128 k-points, light settings) to 20 s (8 atoms, 720 k-points) on 16 vCPUs (AMD EPYC), summing to 56 s.", "r²SCAN relaxation, 2 runs (4 atoms, spin-polarised): 14 s (512 k-points, 7 steps) and 19 s (576 k-points, 5 steps) on 4 vCPUs (AMD EPYC).", "r²SCAN relaxation, 9 runs (spin-polarised): from 14 s (8 atoms, 256 k-points, 6 steps) to 28 s (8 atoms, 1,734 k-points, 4 steps) on 16 vCPUs (AMD EPYC), summing to 2.8 min.", "r²SCAN single point, 2 runs (8 atoms, spin-polarised, light settings): 23 s (243 k-points) and 29 s (256 k-points) on 4 vCPUs (AMD EPYC).", "r²SCAN single point (16 atoms, 128 k-points, spin-polarised, light settings): 36 s on 16 vCPUs (AMD EPYC).", "r²SCAN single point with band energies (8 atoms, 1,734 k-points, bands at 198 k-points, spin-polarised): 29 s on 16 vCPUs (AMD EPYC).", "r²SCAN single point with density of states (8 atoms, 243 k-points, 1,944-point k-mesh for the density of states, spin-polarised): 12 s on 16 vCPUs (AMD EPYC).", "r²SCAN+SOC single point with density of states (8 atoms, 243 k-points, 1,944-point k-mesh for the density of states): 33 s on 16 vCPUs (AMD EPYC).", "Together these used 1.8 vCPU-hours."]}}